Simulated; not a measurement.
{"formula": "C11H15N3O3S", "space_group": "P-1", "property": "refractive index and optical absorption", "method": {"name": "r²SCAN+rVV10 by independent particles, moved to HSE06's gap, without excitons, local fields, phonons or spin–orbit coupling", "program": "dft", "known_error": "In our tests on three crystals of molecules or rare-gas atoms the refractive index was 6 to 9% too high, partly because their relaxed cells are denser than the measured ones."}, "notes": ["Local fields, which are strong in a molecule or a molecular ion, would lower the index most along its bonds, and can halve the birefringence, though they hardly changed a carbonate's.", "The onsets rest on HSE06's gap, which is too narrow in such crystals, and leave out excitons, which lower a real edge and so take back much of that error, or reverse it. In our two tests, that gap lay 0.3 and 0.4 eV above the measured edge of absorption.", "Coordinates of k are in the reciprocal axes of the conventional cell.", "The remaining notes are on the crystal's structure and ground state.", "In a crystal of molecules, the gap in r²SCAN+rVV10 was typically 35 to 45% narrower than by G₀W₀ in our tests."], "values": {"refractive_index_at_long_wavelengths": 1.78, "electronic_permittivity": 3.17, "refractive_index_at_589_nm": 1.83, "refractive_index_at_589_nm_by_polarisation": {"at 25° from c": 1.65, "at 54° from a": 1.78, "at 44° from a": 2.05}, "birefringence_at_long_wavelengths": 0.333, "birefringence_at_589_nm": 0.405, "abbe_number": 19, "onset_of_direct_absorption_at_1_per_μm_eV": 4.24, "onset_above_band_gap_eV": 0.18, "onset_of_direct_absorption_at_10_per_μm_eV": 4.24, "direct_absorption_at_589_nm_per_μm": 0, "efficiency_of_an_ideal_solar_cell_0.5_μm_thick_by_direct_absorption_percent": 0.0}, "structure": {"cell": {"a": 5.479, "b": 10.457, "c": 10.515, "alpha": 82.62, "beta": 76.16, "gamma": 88.64}, "sites": [["C", "2i", -0.0031, 0.2037, 0.4228], ["C", "2i", 0.009, 0.2355, 0.5557], ["C", "2i", 0.015, 0.4827, 0.8394], ["C", "2i", 0.0756, 0.7426, 0.0772], ["C", "2i", 0.1495, 0.6134, 0.0886], ["C", "2i", 0.167, 0.2264, 0.8568], ["C", "2i", 0.1525, 0.0789, 0.2259], ["C", "2i", 0.1692, 0.1093, 0.3581], ["C", "2i", 0.2572, 0.4491, 0.7759], ["C", "2i", 0.2543, 0.8436, -0.0057], ["C", "2i", 0.3343, 0.3212, 0.7831], ["H", "2i", -0.0332, 0.0388, 0.2328], ["H", "2i", 0.0442, 0.4176, 0.1675], ["H", "2i", -0.0386, 0.3357, 0.5681], ["H", "2i", 0.1977, 0.221, 0.5705], ["H", "2i", 0.1205, 0.8267, 0.367], ["H", "2i", 0.1722, 0.1673, 0.1567], ["H", "2i", 0.1781, 0.94, 0.0038], ["H", "2i", 0.2267, 0.1266, 0.8613], ["H", "2i", 0.2955, 0.8282, 0.8905], ["H", "2i", 0.3087, 0.6169, 0.5131], ["H", "2i", 0.3376, 0.5882, 0.038], ["H", "2i", 0.2975, 0.0111, 0.1892], ["H", "2i", 0.4338, 0.8385, 0.0228], ["H", "2i", 0.4135, 0.057, 0.5734], ["H", "2i", 0.522, 0.2961, 0.7322], ["O", "2i", 0.3225, 0.4874, 0.3951], ["O", "2i", 0.4871, 0.9686, 0.3597], ["O", "2i", 0.4767, 0.3501, 0.216], ["N", "2i", 0.1599, 0.7485, 0.6444], ["N", "2i", 0.3344, 0.6638, 0.5889], ["N", "2i", 0.3259, 0.0573, 0.4228], ["S", "2i", 0.4723, 0.5713, 0.6911]], "relaxed_in": "r²SCAN+rVV10", "starting_structure": "a measured one from the Crystallography Open Database"}, "ground_state": {"method": "r²SCAN+rVV10", "program": "dft", "energy_above_hull_meV_per_atom": 283, "magnetic_order": "none"}, "notes_on_the_results": {"notes": ["Every transition is moved up by 0.94 eV, which makes the least direct gap 4.24 eV, as in HSE06. The band gap in HSE06 is 4.06 eV, and without phonons nothing is absorbed between the two.", "The transition across r²SCAN+rVV10's least direct gap, at a point near k = (0.24, 0.41, 0), is allowed: its Kane energy 2|p|²/m is 1.33 eV, as a mean over polarisations.", "Some polarisation reaches 1 per μm at 4.24 eV, and at 4.91 eV all of them do, a spread of 0.67 eV. The first polarisation lies at 48° from b and the last at 6° from c, 70° apart.", "Up to 11 eV, the mean ε₂, smoothed by 0.1 eV, has peaks of 4.5 at 4.3 eV, 3.9 at 5.9 eV and 1.1 at 8.8 eV.", "The remaining notes are on the crystal's structure and ground state.", "Its volume ends 10% smaller and its cell's c ends 8% shorter than in the measured structure from which it began. The calculation leaves out thermal and zero-point expansion."]}, "run_times": {"this_property": ["HSE06 single point with band energies (66 atoms, 12 k-points, bands at 5 k-points): 29 s on 32 vCPUs (Intel Xeon).", "r²SCAN+rVV10 single point with independent-particle optics (66 atoms, 36 k-points, 246 bands, k·p interpolation between the k-points): 33 s on 16 vCPUs (AMD EPYC).", "r²SCAN+rVV10 single point with independent-particle optics (66 atoms, 36 k-points, 1 k-point for the optics, 90 empty bands): 41 s on 16 vCPUs (Intel Xeon).", "Together these used 35 vCPU-minutes."]}}